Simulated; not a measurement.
{"material": "NiAl(110) on VN(110) (rock salt structure)", "family": "metal films on conducting carbides and nitrides", "design": {"metal": "NiAl(110)", "substrate": "VN(110)"}, "interface": "NiAl(110) on VN(110) (rock salt structure)", "metal_structure": "caesium chloride", "model": "A clean film on a clean face, at 0 K. It is strained to a common cell with at least six of its atoms to a layer, and never to a smaller one or a multiple of that, even where the two lattices match, so it usually meets the face at many different sites. The work of adhesion is the work to part them, or twice the metal's surface energy if that is less. The contact angle follows from it by the Young–Dupré equation.", "method": "r²SCAN+rVV10 with PAW at 450 eV, in the DFT code. The learned potential PET-MAD searched for the face's reconstruction and the film's placing, and DFT relaxed the lowest that it found, with the ceramic's lower half held and the film's outer layers rigid. There is no dipole correction. Each material's crystal and surface energy, and an insulator's band edges, were calculated once beforehand, and aren't among this design's timed runs.", "check_against_measurements": {"summary": "The work of adhesion was compared with published wetting, mostly read at second hand (Samsonov 1980, Xiao 1996, Nicholas 1998, Frage 2002, and others). Nearly all is of liquid drops, whose works were divided by 0.78, the median ratio of the liquids' measured tensions to the calculated surface energies. Only six pairs on these crystals were scored, too few for a verdict. Changes between Ag, Cu, Co and Ni on TiN were 0.89 J/m² off, against 1.68 for predicting none. The one change of substrate was 2.7 J/m² off, against a single doubtful angle for Co on ZrN, so the least change is supported only for a change of metal. On TiN and TiC, Ag, Cu, Co and Sn came out 0.5 to 1.2 J/m² too high. Pairs that reacted in the laboratory or were disputed were left out, though some are allowed here, such as Co on TiC. The angle was not scored, and the height is unchecked. Those six are all on the rock salt structure. Two that were found later, Cu on Mo₂C and Ag on Ti₂SnC, were missed by 0.1 and 0.2 J/m². The second was calculated to wet fully, so its value is just twice silver's surface energy. The other structures are unchecked, as are films of Sb, Bi and compounds.", "properties": {"work of adhesion": {"bar": "missed, with an error in a change of 1.30 J/m² where at most 0.45 was allowed, on 4 independent changes where 8 were needed", "least_change_taken_as_resolved": "1.5 J/m²"}}}, "warnings": ["The film is perfectly ordered, and none of its elements is let gather at a face. Its contact angle is only formal."], "work_of_adhesion_J_per_m2": 3.13, "work_to_part_J_per_m2": 3.13, "work_to_part_before_sides_relax_J_per_m2": 3.59, "work_to_part_by_PET_MAD_J_per_m2": 2.5, "given_back_as_sides_relax_J_per_m2": {"film": 0.24, "ceramic": 0.22}, "contact_angle_degrees": 56, "metal_surface_energy_J_per_m2": 2.0, "ceramic_surface_energy_mean_of_both_faces_J_per_m2": 2.5, "first_layer_above_highest_ceramic_atom_angstrom": 1.94, "first_layer_to_nearest_ceramic_atom": {"Al–V": {"least_angstrom": 2.64, "mean_angstrom": 2.66, "film_atoms": 3, "film_atoms_near_the_least": 3, "near_means_within_angstrom": 0.35}, "Al–N": {"least_angstrom": 1.99, "mean_angstrom": 2.4, "film_atoms": 3, "film_atoms_near_the_least": 2, "near_means_within_angstrom": 0.35}, "Ni–V": {"least_angstrom": 2.54, "mean_angstrom": 2.65, "film_atoms": 3, "film_atoms_near_the_least": 3, "near_means_within_angstrom": 0.35}, "Ni–N": {"least_angstrom": 1.93, "mean_angstrom": 2.59, "film_atoms": 3, "film_atoms_near_the_least": 1, "near_means_within_angstrom": 0.35}}, "in_the_top_angstrom_of_a_cell_of_the_bare_face": "1 N and 1 V", "area_angstrom2": 35.5, "film_principal_strains": [0.0129, 0.0129], "angle_as_laid_between_film_shortest_in_plane_bond_and_face_shortest_repeat_degrees": 15.8, "k_mesh": [5, 4, 1], "crystals": ["NiAl is indexed in Pm-3m, with a = 2.857 Å, as DFT relaxed it. It started from the Crystallography Open Database's entry 9008802, which PET-MAD relaxed first."], "structure_relaxed_by_PET_MAD": {"cell_angstrom": [[2.894, 4.093, 0.0], [-5.788, 4.093, 0.0], [0.0, 0.0, 26.317]], "elements": ["V", "V", "V", "N", "N", "N", "V", "V", "V", "N", "N", "N", "V", "V", "V", "N", "N", "N", "V", "V", "V", "N", "N", "N", "V", "V", "V", "N", "N", "N", "V", "V", "V", "N", "N", "N", "Al", "Al", "Al", "Ni", "Ni", "Ni", "Al", "Al", "Al", "Ni", "Ni", "Ni", "Al", "Al", "Al", "Ni", "Ni", "Ni", "Al", "Al", "Al", "Ni", "Ni", "Ni"], "positions_angstrom": [[-1.443, 6.14, 5.753], [-4.337, 6.14, 5.753], [-1.443, 2.047, 5.753], [-1.442, 4.094, 5.5], [-4.336, 4.094, 5.5], [1.452, 4.094, 5.5], [-2.886, 4.089, 6.801], [-5.78, 4.089, 6.801], [0.008, 4.089, 6.801], [-2.891, 6.136, 6.971], [0.003, 2.043, 6.971], [0.003, 6.136, 6.971], [-1.447, 6.139, 8.432], [1.447, 2.046, 8.432], [-1.447, 2.046, 8.432], [-1.447, 4.093, 8.432], [-4.341, 4.093, 8.432], [1.447, 4.093, 8.432], [-2.907, 4.245, 9.826], [-0.037, 0.174, 9.826], [0.045, 4.269, 9.822], [-2.892, 6.248, 9.884], [0.011, 2.154, 9.892], [-2.912, 2.157, 9.886], [-1.538, 6.223, 11.453], [1.539, 2.094, 11.479], [-1.439, 2.085, 11.408], [-1.439, 4.174, 11.307], [-4.325, 4.176, 11.293], [1.424, 4.144, 11.305], [-2.876, 4.115, 12.638], [2.892, 4.216, 12.546], [-0.009, 4.336, 12.636], [-2.915, 6.265, 12.902], [0.002, 2.118, 12.758], [0.001, 6.263, 12.786], [1.486, 8.376, 14.89], [-2.429, 6.942, 14.731], [2.541, 5.79, 14.656], [1.065, 3.838, 14.908], [0.038, 6.331, 14.75], [-0.957, 8.878, 14.875], [0.506, 5.019, 16.827], [-0.436, 7.678, 16.813], [-1.406, 10.441, 16.764], [1.996, 6.991, 16.772], [-1.915, 5.684, 16.772], [-2.857, 8.405, 16.788], [1.483, 8.391, 18.796], [-2.376, 7.027, 18.796], [2.448, 5.663, 18.796], [1.001, 3.616, 18.796], [0.036, 6.345, 18.796], [-0.928, 9.073, 18.796], [0.518, 4.98, 20.817], [-0.446, 7.709, 20.817], [-1.411, 10.438, 20.817], [1.966, 7.027, 20.817], [-1.893, 5.663, 20.817], [-2.858, 8.391, 20.817]]}, "structure_relaxed_by_DFT": {"cell_angstrom": [[2.894, 4.093, 0.0], [-5.788, 4.093, 0.0], [0.0, 0.0, 26.317]], "elements": ["V", "V", "V", "N", "N", "N", "V", "V", "V", "N", "N", "N", "V", "V", "V", "N", "N", "N", "V", "V", "V", "N", "N", "N", "V", "V", "V", "N", "N", "N", "V", "V", "V", "N", "N", "N", "Al", "Al", "Al", "Ni", "Ni", "Ni", "Al", "Al", "Al", "Ni", "Ni", "Ni", "Al", "Al", "Al", "Ni", "Ni", "Ni", "Al", "Al", "Al", "Ni", "Ni", "Ni"], "positions_angstrom": [[-1.443, 6.14, 5.753], [-4.337, 6.14, 5.753], [-1.443, 2.047, 5.753], [-1.442, 4.094, 5.5], [-4.336, 4.094, 5.5], [1.452, 4.094, 5.5], [-2.886, 4.089, 6.801], [-5.78, 4.089, 6.801], [0.008, 4.089, 6.801], [-2.891, 6.136, 6.971], [0.003, 2.043, 6.971], [0.003, 6.136, 6.971], [-1.447, 6.139, 8.432], [1.447, 2.046, 8.432], [-1.447, 2.046, 8.432], [-1.447, 4.093, 8.432], [-4.341, 4.093, 8.432], [1.447, 4.093, 8.432], [-2.902, 4.227, 9.83], [-0.005, 0.073, 9.798], [0.028, 4.006, 9.864], [-2.89, 6.214, 9.895], [-0.012, 2.04, 9.904], [-2.894, 2.055, 9.852], [-1.401, 6.223, 11.384], [1.458, 2.041, 11.537], [-1.521, 2.009, 11.399], [-1.452, 4.114, 11.322], [-4.314, 4.142, 11.293], [1.432, 4.065, 11.314], [-2.886, 3.965, 12.649], [2.896, 4.136, 12.552], [-0.019, 4.269, 12.648], [-2.868, 6.179, 12.764], [-0.022, 2.064, 12.766], [-0.011, 6.164, 12.86], [1.44, 8.222, 14.915], [-2.56, 6.67, 14.663], [2.542, 5.677, 14.665], [1.051, 3.74, 14.893], [-0.006, 6.175, 14.789], [-1.067, 8.602, 14.893], [0.465, 4.858, 16.841], [-0.474, 7.498, 16.843], [-1.452, 10.268, 16.729], [1.96, 6.83, 16.792], [-1.97, 5.526, 16.793], [-2.9, 8.223, 16.799], [1.444, 8.226, 18.793], [-2.415, 6.862, 18.793], [2.408, 5.498, 18.793], [0.962, 3.451, 18.793], [-0.003, 6.18, 18.793], [-0.968, 8.908, 18.793], [0.479, 4.815, 20.813], [-0.485, 7.544, 20.813], [-1.45, 10.272, 20.813], [1.926, 6.862, 20.813], [-1.932, 5.498, 20.813], [-2.897, 8.226, 20.813]]}, "run_times": ["search of a film's placings with PET-MAD (60 atoms): 45 s on 16 vCPUs (AMD EPYC).", "r²SCAN+rVV10 relaxation of a slab, 5 runs (24 to 60 atoms): 41 to 494 s each on 16 vCPUs (AMD EPYC, Intel Xeon)."]}